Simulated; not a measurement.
{"formula": "TmFe4B", "space_group": "P6/mmm", "property": "surface energy and work function", "of": {"face": "(1 0 -1 1)", "terminations": ["Fe, with Fe at 0.18 Å and 2 Fe at 0.44 Å beneath it as cut", "Tm, with Fe at 0.62 Å beneath it as cut"]}, "method": {"name": "r²SCAN on a slab", "program": "our DFT code", "known_error": "In our r²SCAN tests on four faces of Fe and Ni, work functions were 0.25 to 1.0 eV too low, and Fe's mean surface energy matched measurement; other magnets' are untested."}, "notes": ["The slab was started in the crystal's magnetic order, and no other was tried at the face.", "The surface stress is rough: in our test on one face of a metal, it went from 0.8 to 1.9 N/m with the mesh and the thickness.", "The moments are sizes, for each element's outermost atoms, however deep those lie. Each is within a sphere whose radius is about 0.4 of its atom's shortest bond, so a change in that bond at the face changes the value by that alone.", "The cut breaks 28.9 Tm–Fe (2.90 to 3.21 Å), 24.1 Fe–Fe (2.47 to 2.90 Å), 7.2 Tm–B (2.90 Å), 4.8 Fe–B (2.10 Å) and 2.4 Tm–Tm (3.52 Å) bonds per nm², for the two new faces together.", "The slab's two sides differ, so its energy and stress are their means, and any pair of numbers is in the order of the terminations.", "The slab is bare and stoichiometric. A learned potential (PET-OMat) chose its cut and starting positions, from which r²SCAN relaxed it, with its middle held. A reconstruction may have been missed, and no other thickness was tried.", "The remaining notes are on the crystal's structure and ground state.", "Tm is calculated as trivalent, with its 4f electrons held in the core, so their moment and levels are left out. Its PAW file is pslibrary's, regenerated with an added f projector that was set by agreement with VASP.", "r²SCAN puts the magnetic metals Cr, Fe and Co too low in energy beside many of their compounds, so one that has been made can seem unstable, most of all where that element is among its competing phases.", "r²SCAN can give a metal moments that are too large, or that the real one lacks, and can choose the wrong order."], "values": {"mean_surface_energy_J_per_m2": 2.34, "work_function_eV": [4.17, 3.25], "mean_tensile_surface_stress_averaged_over_directions_N_per_m": 0.8, "outer_atoms_move_out_from_slab_middle_A": [{"Fe": -0.04}, {"Tm": -0.11}], "moment_within_spheres_of_topmost_atoms_μB": [{"Fe": 2.97}, {"Fe": 3.01}], "their_moment_within_spheres_in_the_crystal_μB": [{"Fe": 2.77}, {"Fe": 2.77}]}, "structure": {"cell": {"a": 5.026, "c": 7.032}, "sites": [["Tm", "1a", 0, 0, 0], ["Tm", "1b", 0, 0, 0.5], ["Fe", "2c", "1/3", "2/3", 0], ["Fe", "6i", 0.5, 0, 0.285], ["B", "2d", "1/3", "2/3", 0.5]], "relaxed_in": "r²SCAN", "starting_structure": "a calculated one from the Materials Project", "slab": {"atoms": 36, "thickness_A": 11.1, "surface_cell": {"a": 5.03, "b": 8.64, "gamma": 73.1}}}, "ground_state": {"method": "r²SCAN", "program": "our DFT code", "energy_above_hull_meV_per_atom": 21, "magnetic_order_without_4f_moments": "ferromagnetic"}, "notes_on_the_results": {"notes": ["Another cut of this face gives 2.34 J/m²."]}, "run_times": {"this_property": ["The learned potential PET-OMat, first guess at the structure, which DFT may not use (12 atoms): 10 s on 4 vCPUs (AMD EPYC).", "The learned potential PET-OMat, screening and relaxations of candidate slabs, 3 runs (at most 96 atoms): from 73 s (1 face) to 3.3 min (12 faces) on 16 vCPUs (AMD EPYC), summing to 5.8 min.", "Our DFT code, r²SCAN relaxation in a fixed cell, 4 runs (spin-polarised, cell with vacuum, 5 steps): from 46 s (24 atoms, 64 k-points) to 8.4 min (36 atoms, 64 k-points) on 16 vCPUs, summing to 19 min.", "Our DFT code, r²SCAN single point, 8 runs (spin-polarised): from 17 s (12 atoms, 1,210 k-points) to 8.9 min (36 atoms, 121 k-points, cell with vacuum) on 16 vCPUs, summing to 32 min.", "Together these used 15 vCPU-hours.", "These runs were for 4 cuts of its faces together."]}}